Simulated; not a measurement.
{"formula": "CrCo5As", "space_group": "P4/mmm", "property": "altermagnetism and spin splitting", "method": {"name": "r²SCAN", "program": "dft", "known_error": "Its classing of a given order agreed with a second analysis for all 137 antiferromagnets in our tests, so it is as sure as the calculated order and structure."}, "notes": ["In the calculated order, spins are opposed in all of the Co2–Cr pairs at 2.47 Å and in all of the Co1–Cr pairs at 2.55 Å. An element's sites are numbered as they come in the structure. The real crystal's pattern can be another.", "The remaining notes are on the crystal's structure and ground state.", "r²SCAN puts the magnetic metals Cr, Fe and Co too low in energy beside many of their compounds, so one that has been made can seem unstable, most of all where that element is among its competing phases.", "r²SCAN can give a metal moments that are too large, or that the real one lacks, and can choose the wrong order."], "structure": {"cell": {"a": 3.612, "c": 6.419}, "sites": [["Cr", "1a", 0, 0, 0], ["Co", "1c", 0.5, 0.5, 0], ["Co", "4i", 0, 0.5, 0.2636], ["As", "1d", 0.5, 0.5, 0.5]], "relaxed_in": "r²SCAN", "starting_structure": "a calculated one from the Alexandria database"}, "values": {"is_altermagnet": false, "largest_spin_moment_within_a_sphere_μB": 2.66}, "ground_state": {"method": "r²SCAN", "program": "dft", "energy_above_hull_meV_per_atom": 278, "magnetic_order": "antiferromagnetic"}, "notes_on_the_results": {"notes": ["It isn't an altermagnet, since a translation takes one spin's atoms to the other's, which makes the two spins' bands the same at every k-point. None of the orders that were searched is one."]}}